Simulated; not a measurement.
{"material": "amorphous SiO₂/largely crystalline HfO₂ with an oxide layer of 50% Nb and 50% Y", "family": "dipole layers between amorphous silica and largely crystalline hafnia", "design": {"dopant": "Nb", "codopant": "Y", "share": 50}, "added_cations_1e14_per_cm2": {"Nb": 3.63, "Y": 3.63}, "method": "Learned potentials made this structure. NEP89 quenched the two films, and PET-MAD relaxed them, and then, with every mass set to 25 u, melted the middle of the stack at 5000 K, held it at 3200 K for 4.5 ps, cooled it to 1400 K in 9 ps and then to 100 K, and relaxed it. r²SCAN at 500 eV (PAW, Γ point, dipole correction) then relaxed it for up to 12 steps, towards 0.12 eV/Å. Atoms tagged 0 stayed where the potentials put them, and those tagged 2 moved as one body. The undoped stacks' and crystalline oxides' values were calculated beforehand in the DFT code, with the same PAW files. A threshold shift is the vacuum step of a blank, which is the same stack with a layer of HfO₂, less this stack's.", "check_against_measurements": "This method missed its check: for six elements, differences between mean shifts were 0.32 V off, where 0.25 was allowed and predicting no change gives 0.44. That supports a large change's direction, and not its size. The other quantities are unchecked. No measured shift was compared for Nb. Measured with Y alone, in other stacks: −0.14 V for 0.1 nm of its oxide, and −0.22 V for 0.7 nm (Zheng et al., IEEE Transactions on Electron Devices, 2022).", "limits": "There is no silicon channel, gate metal or fixed charge, and the layer was put at the interface by hand. The potentials have no explicit long-range electrostatics. PET-MAD's energies favour large dipoles more than r²SCAN's do, so it probably exaggerates differences between layers. The slab's free faces can set its gap. The melt's height is fixed by an assumed volume for each oxide, which the added thickness mostly repeats.", "note": "This is one small glass. Its step scatters from glass to glass by 0.6 to 1.2 V, depending on the layer, so only the mean of many is a prediction. A state's shares are as the DFT code divides it among the atoms, and another division would give other shares.", "zero_of_the_shifts": "The blank only adds HfO₂ to HfO₂, which should shift nothing, yet its vacuum step lies 0.26 ± 0.05 V from that of the stack with no layer, for an unknown cause. So the zero of these shifts is unsure by about that much, and those from the blank were mostly more negative than the measured ones. This layer's mean shift is negative from the blank and positive from the stack with no layer, so the calculation doesn't show which way it moves a threshold.", "threshold_shift_of_all_cells_V": {"mean": -0.158, "standard_error": 0.061, "cells": 126, "mean_from_the_stack_with_no_layer": 0.104}, "r2SCAN": {"vacuum_step_hafnia_less_silica_eV": -1.072, "slab_gap_eV": 3.165, "highest_filled_state_shares": {"Si": 0.0, "O": 0.94, "Hf": 0.06, "Y": 0.0, "Nb": 0.0}, "lowest_empty_state_shares": {"Si": 0.0, "O": 0.31, "Hf": 0.03, "Y": 0.01, "Nb": 0.64}, "threshold_shift_V": -0.333, "largest_force_left_eV_per_angstrom": 0.091, "dopants": {"Nb": {"effective_coordination_number": 4.7, "oxygen_bond_angstrom": 1.931, "share_of_its_oxygens_on_Si": 0.22, "share_of_its_oxygens_on_Hf": 0.67}, "Y": {"effective_coordination_number": 5.31, "oxygen_bond_angstrom": 2.301, "share_of_its_oxygens_on_Si": 0.15, "share_of_its_oxygens_on_Hf": 0.85}}, "Si_O_Si_bridges": 44, "oxygens_on_one_Si": 8, "O_O_bonds": 0}, "structure_from_the_learned_potentials": {"cell_angstrom": [10.5, 10.5, 29.0], "elements": "Si O Si O O Si Si O Si O O O O Si O Si O O O O Si O Si O O Si Si Si O O O O Si O O Si O O O Si O O O Si O Si O O O O O O O Si Si O O O O O O O Si Si Si O Si O O Si O O O Hf O O O Hf Hf O Hf O O O O O O O O O O Hf O O O Hf O O O Hf O O O O O Hf O O O Hf O Hf O Hf Hf O Hf O O O O O Hf Hf O Hf Hf O O O Hf O Hf Hf O O Hf O O O Hf O Hf Hf Y Y O O Nb O O O Nb O Nb Y O Nb O O O O O Y O O O O", "tags": "000011000110111111111010000111101010110101001101010011001110000000001100122111212212122122211111112122112221221221221211122211112212211221222111111111111111111111111111", "positions_angstrom": [[4.75, 7.036, 8.469], [2.42, 5.132, 5.723], [0.911, 1.338, 5.988], [9.968, 1.146, 5.219], [8.414, 2.161, 13.89], [7.263, 5.594, 9.105], [4.015, 5.354, 6.101], [6.361, 6.863, 8.679], [9.177, 10.267, 5.652], [10.178, 7.467, 9.592], [3.203, 2.013, 12.946], [8.077, 5.046, 7.822], [3.844, 4.979, 14.996], [5.812, 1.155, 10.799], [6.439, 4.438, 9.886], [0.005, 5.457, 13.418], [2.712, 4.931, 10.352], [6.67, 4.863, 12.607], [4.684, 0.985, 9.574], [1.769, 8.993, 9.449], [1.659, 4.921, 9.107], [4.184, 5.686, 7.71], [1.75, 9.009, 11.104], [8.884, 2.545, 7.934], [4.571, 6.675, 5.312], [6.017, 2.934, 6.076], [1.333, 4.062, 6.316], [3.1, 6.022, 14.004], [9.463, 6.071, 14.504], [8.376, 3.277, 11.424], [2.855, 9.864, 11.91], [9.097, 10.41, 7.292], [9.33, 2.721, 12.617], [2.568, 8.235, 5.332], [5.852, 2.591, 11.564], [8.727, 3.839, 6.96], [8.228, 10.477, 11.879], [7.01, 1.111, 9.651], [7.56, 3.459, 5.871], [9.847, 6.14, 10.46], [10.188, 4.301, 6.323], [3.188, 7.555, 14.517], [1.618, 2.688, 5.482], [0.97, 7.788, 8.684], [1.804, 6.421, 8.522], [9.714, 0.248, 11.274], [4.386, 8.223, 7.408], [10.287, 1.553, 12.073], [6.209, 0.022, 7.328], [9.771, 0.64, 9.695], [0.701, 8.116, 7.15], [10.209, 9.089, 5.131], [0.17, 4.878, 9.826], [3.206, 6.338, 11.058], [6.171, 10.5, 5.698], [0.667, 1.459, 7.588], [8.256, 6.058, 10.299], [3.82, 5.938, 12.509], [4.184, 7.103, 9.993], [5.818, 1.536, 5.236], [7.659, 10.104, 5.122], [1.819, 3.884, 7.838], [4.148, 8.184, 5.786], [5.887, 1.155, 8.437], [1.2, 8.951, 5.846], [4.926, 4.071, 5.683], [9.696, 1.158, 8.178], [5.078, 9.391, 5.196], [10.269, 3.901, 13.156], [6.849, 3.867, 11.362], [1.77, 10.483, 5.858], [5.759, 2.565, 7.646], [5.614, 0.134, 12.058], [4.274, 2.434, 23.454], [0.274, 9.437, 21.866], [0.817, 8.908, 15.456], [10.012, 3.998, 16.045], [5.567, 9.315, 19.791], [6.94, 7.683, 22.351], [8.977, 2.25, 17.946], [4.277, 5.932, 23.453], [3.131, 0.684, 23.876], [9.386, 7.783, 20.017], [5.573, 7.682, 23.823], [1.164, 2.532, 18.348], [0.276, 5.936, 21.865], [5.525, 9.436, 21.867], [6.406, 4.158, 20.094], [0.321, 4.183, 23.82], [8.05, 2.433, 22.062], [8.053, 5.934, 22.06], [7.269, 0.294, 13.715], [6.637, 9.416, 18.02], [4.286, 0.336, 19.395], [1.336, 0.643, 20.189], [5.837, 6.024, 19.483], [9.238, 0.568, 19.942], [1.466, 7.874, 20.134], [8.381, 4.184, 23.873], [10.174, 5.933, 19.729], [5.522, 2.435, 21.867], [3.133, 7.684, 23.875], [1.545, 5.289, 19.206], [6.756, 7.676, 20.29], [0.271, 2.432, 21.863], [9.526, 2.432, 23.45], [3.13, 4.184, 23.878], [4.372, 7.734, 19.591], [5.572, 4.183, 23.823], [9.529, 9.433, 23.454], [3.466, 1.919, 16.936], [9.525, 5.932, 23.451], [0.324, 0.685, 23.822], [6.424, 7.969, 16.391], [1.689, 4.184, 22.35], [2.803, 9.435, 22.063], [2.588, 1.001, 18.562], [5.525, 5.933, 21.866], [3.589, 2.857, 19.361], [4.142, 5.423, 18.552], [8.456, 7.975, 16.029], [8.383, 0.686, 23.878], [4.276, 9.434, 23.452], [6.939, 0.684, 22.352], [4.596, 8.841, 16.603], [10.444, 9.347, 19.754], [8.504, 5.631, 16.321], [6.474, 9.049, 14.46], [2.8, 2.435, 22.065], [2.803, 5.933, 22.063], [2.716, 6.903, 18.878], [5.573, 0.685, 23.825], [1.689, 0.683, 22.348], [7.869, 0.543, 18.348], [6.244, 1.824, 17.973], [8.051, 9.434, 22.07], [1.691, 7.684, 22.349], [6.712, 0.629, 20.208], [8.382, 7.681, 23.877], [0.323, 7.685, 23.822], [6.938, 4.184, 22.349], [9.565, 4.102, 20.14], [5.427, 2.349, 19.716], [10.258, 2.32, 19.717], [5.859, 4.304, 14.484], [2.732, 3.94, 17.634], [2.195, 9.739, 17.659], [6.729, 6.394, 17.685], [9.741, 9.748, 15.861], [1.524, 5.664, 13.83], [8.99, 9.61, 14.11], [10.023, 6.317, 12.08], [9.008, 2.504, 16.029], [0.257, 9.511, 11.544], [2.712, 8.704, 16.011], [5.143, 0.647, 16.377], [5.563, 1.344, 14.355], [3.872, 0.466, 13.193], [2.34, 7.083, 16.984], [9.548, 5.936, 17.886], [3.308, 10.328, 14.906], [7.457, 3.835, 15.958], [7.743, 0.582, 16.085], [8.057, 7.612, 13.725], [9.582, 9.771, 17.827], [6.726, 6.345, 15.058], [2.002, 7.399, 11.406], [10.291, 1.081, 15.718]]}, "structure_after_r2SCAN": {"cell_angstrom": [10.5, 10.5, 29.0], "elements": "Si O Si O O Si Si O Si O O O O Si O Si O O O O Si O Si O O Si Si Si O O O O Si O O Si O O O Si O O O Si O Si O O O O O O O Si Si O O O O O O O Si Si Si O Si O O Si O O O Hf O O O Hf Hf O Hf O O O O O O O O O O Hf O O O Hf O O O Hf O O O O O Hf O O O Hf O Hf O Hf Hf O Hf O O O O O Hf Hf O Hf Hf O O O Hf O Hf Hf O O Hf O O O Hf O Hf Hf Y Y O O Nb O O O Nb O Nb Y O Nb O O O O O Y O O O O", "tags": "000011000110111111111010000111101010110101001101010011001110000000001100122111212212122122211111112122112221221221221211122211112212211221222111111111111111111111111111", "positions_angstrom": [[4.75, 7.036, 8.469], [2.42, 5.132, 5.723], [0.911, 1.338, 5.988], [9.968, 1.146, 5.219], [8.37, 2.016, 13.645], [7.25, 5.589, 9.088], [4.015, 5.354, 6.101], [6.361, 6.863, 8.679], [9.177, 10.267, 5.652], [10.158, 7.456, 9.555], [3.207, 1.911, 12.994], [8.077, 5.046, 7.822], [3.811, 4.599, 14.87], [5.82, 1.139, 10.783], [6.433, 4.41, 9.84], [0.013, 5.304, 13.297], [2.683, 4.869, 10.321], [6.828, 4.82, 12.527], [4.683, 1.008, 9.568], [1.816, 8.947, 9.442], [1.635, 4.909, 9.087], [4.184, 5.686, 7.71], [1.796, 8.93, 11.093], [8.884, 2.545, 7.934], [4.571, 6.675, 5.312], [6.017, 2.934, 6.076], [1.333, 4.062, 6.316], [3.124, 5.738, 13.933], [9.367, 5.816, 14.316], [8.422, 3.174, 11.225], [2.907, 9.796, 11.852], [9.097, 10.41, 7.292], [9.347, 2.59, 12.436], [2.568, 8.235, 5.332], [5.895, 2.571, 11.597], [8.727, 3.839, 6.96], [8.248, 10.402, 11.742], [7.017, 1.131, 9.638], [7.56, 3.459, 5.871], [9.836, 6.116, 10.398], [10.188, 4.301, 6.323], [3.307, 7.257, 14.447], [1.618, 2.688, 5.482], [0.97, 7.788, 8.684], [1.797, 6.415, 8.528], [9.756, 0.123, 11.205], [4.386, 8.223, 7.408], [10.344, 1.43, 11.973], [6.209, 0.022, 7.328], [9.804, 0.555, 9.645], [0.701, 8.116, 7.15], [10.209, 9.089, 5.131], [0.124, 4.855, 9.739], [3.22, 6.246, 11.038], [6.171, 10.5, 5.698], [0.667, 1.459, 7.588], [8.231, 6.062, 10.297], [3.856, 5.724, 12.441], [4.202, 7.045, 10.0], [5.818, 1.536, 5.236], [7.659, 10.104, 5.122], [1.819, 3.884, 7.838], [4.148, 8.184, 5.786], [5.887, 1.155, 8.437], [1.2, 8.951, 5.846], [4.926, 4.071, 5.683], [9.696, 1.158, 8.178], [5.078, 9.391, 5.196], [10.31, 3.768, 12.93], [6.924, 3.811, 11.273], [1.77, 10.483, 5.858], [5.759, 2.565, 7.646], [5.626, 0.049, 11.962], [4.402, 2.115, 23.086], [0.402, 9.119, 21.498], [0.798, 8.551, 15.144], [10.065, 3.667, 15.72], [5.635, 8.962, 19.434], [7.068, 7.365, 21.983], [9.069, 1.891, 17.626], [4.404, 5.614, 23.085], [3.259, 0.366, 23.508], [9.583, 7.508, 19.574], [5.701, 7.364, 23.455], [1.251, 2.244, 17.996], [0.404, 5.617, 21.497], [5.652, 9.118, 21.499], [6.518, 3.829, 19.751], [0.449, 3.865, 23.452], [8.178, 2.115, 21.694], [8.18, 5.616, 21.692], [7.288, -0.014, 13.57], [6.682, 9.135, 17.654], [4.418, -0.008, 18.875], [1.473, 0.374, 19.868], [5.921, 5.697, 19.196], [9.398, 0.22, 19.595], [1.621, 7.516, 19.826], [8.508, 3.865, 23.505], [10.306, 5.616, 19.396], [5.649, 2.116, 21.499], [3.26, 7.366, 23.507], [1.68, 4.903, 18.954], [6.888, 7.372, 19.912], [0.399, 2.114, 21.495], [9.654, 2.114, 23.082], [3.258, 3.866, 23.51], [4.468, 7.351, 19.374], [5.7, 3.864, 23.455], [9.656, 9.114, 23.086], [3.532, 1.604, 16.594], [9.653, 5.614, 23.082], [0.452, 0.366, 23.454], [6.336, 7.633, 16.108], [1.817, 3.866, 21.982], [2.93, 9.116, 21.695], [2.656, 0.728, 18.234], [5.652, 5.615, 21.498], [3.709, 2.525, 19.003], [4.275, 5.085, 18.168], [8.348, 7.639, 15.778], [8.51, 0.367, 23.51], [4.404, 9.116, 23.084], [7.067, 0.365, 21.984], [4.5, 8.498, 16.57], [10.678, 9.045, 19.299], [8.458, 5.361, 16.134], [6.339, 8.75, 14.259], [2.927, 2.116, 21.697], [2.931, 5.614, 21.695], [2.839, 6.502, 18.6], [5.7, 0.367, 23.457], [1.816, 0.365, 21.98], [7.994, 0.187, 18.064], [6.397, 1.533, 17.645], [8.179, 9.116, 21.701], [1.819, 7.365, 21.981], [6.816, 0.288, 19.854], [8.51, 7.363, 23.509], [0.451, 7.367, 23.453], [7.066, 3.865, 21.981], [9.627, 3.796, 19.782], [5.548, 2.038, 19.363], [10.351, 2.024, 19.371], [5.835, 3.841, 14.256], [2.85, 3.621, 17.214], [1.977, 9.413, 17.522], [6.831, 6.065, 17.425], [9.67, 9.348, 15.485], [1.522, 5.498, 13.757], [8.866, 9.094, 13.772], [10.062, 6.236, 12.001], [9.062, 2.208, 15.712], [0.293, 9.4, 11.502], [2.648, 8.422, 15.851], [5.227, 0.267, 16.248], [5.579, 1.139, 14.245], [3.897, 0.362, 13.171], [2.258, 6.775, 16.775], [9.698, 5.593, 17.546], [3.325, 10.021, 14.795], [7.478, 3.537, 15.713], [7.771, 0.224, 15.706], [7.773, 7.076, 13.39], [9.599, 9.429, 17.445], [6.565, 5.991, 14.85], [2.046, 7.323, 11.412], [10.226, 0.701, 15.293]]}, "run_times": ["melt and quench of 2 cells with the learned potential PET-MAD, 64 runs (168 atoms): 2,430 to 6,181 s each on 4 vCPUs (AMD EPYC, Intel Xeon).", "r²SCAN relaxation, 128 runs (168 atoms): 105 to 1,023 s each on 16 vCPUs (AMD EPYC, Intel Xeon).", "HSE06 single point, 4 runs (168 atoms): 433 to 1,474 s each on 16 vCPUs (AMD EPYC, Intel Xeon)."]}